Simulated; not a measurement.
{"formula": "Ti8ZnSb2", "space_group": "C2/m", "property": "relaxed structure and formation energy", "method": {"name": "r²SCAN", "program": "dft", "known_error": "On alloys and other crystals with few anions or none in our tests, it missed measured formation enthalpies by 0.05 eV per atom and volumes by 1.5% on average. Its competing phases and elements may have used any of our builds. Put on one zero, their energies agreed within 0.13 meV per atom in nine of ten, but about one magnetic run in fifty ended in another state."}, "notes": ["A learned potential took the relaxation's first steps, and DFT finished it. No distortion of lower symmetry was looked for, except any that an order of spins or orbitals brings, so the crystal may be unstable against one.", "The values with spin–orbit coupling rest on a further run, with no atom moved and the spins started along c. All the others leave it out.", "The hull is built from a list of measured and predicted phases of these elements, in the same method. Most of those were relaxed by a learned potential and then loosely by DFT, which in a few left the potential's cell as it was.", "In our tests the cohesive energies of 22 transition metals missed by 0.4 eV per atom on average, and a compound carries its elements' errors in proportion.", "The states at the Fermi level are averaged over about 0.1 eV.", "A label such as Ti1 counts that element's sites, in the structure's order.", "The formation energy is relative to ω-Ti (lower in r²SCAN than its usual form), hcp Zn and rhombohedral Sb.", "Our list of phases has no other structure of this formula, so none was compared.", "r²SCAN can give a metal moments that are too large, or that the real one lacks, and can choose the wrong order."], "caution": "Some of these results are doubtful; see the notes after them.", "values": {"formation_energy_eV_per_atom": -0.286, "energy_above_hull_meV_per_atom": 85, "cohesive_energy_eV_per_atom": 4.29, "band_gap_eV": 0.0, "states_at_fermi_level_per_eV_per_atom": 0.66, "unenhanced_sommerfeld_coefficient_mJ_per_K2_per_mol_of_atoms": 1.55, "density_g_per_cm3": 5.83, "volume_Å3_per_atom": 17.91, "magnetic_order": "antiferromagnetic", "kind_of_order_is_decided_in_this_method": true, "net_moment_μB_per_formula_unit": 0.0, "formation_energy_with_spin_orbit_eV_per_atom": -0.286, "band_gap_with_spin_orbit_eV": 0.0, "states_at_fermi_level_with_spin_orbit_per_eV_per_atom": 0.66, "dimensions_of_bonding": 3, "is_polar": false, "nearest_neighbours_Å": {"Ti–Ti": 2.72, "Ti–Zn": 2.79, "Ti–Sb": 2.81}, "neighbours": {"Ti1": "8 Ti at 2.72 to 3.14 Å, 2 Sb at 2.81 Å and 1 Zn at 2.92 Å", "Ti2": "8 Ti at 2.77 to 3.29 Å, 3 Sb at 2.83 Å and 1 Zn at 2.93 Å [cuboctahedron]", "Ti3": "2 Zn at 2.90 Å, 7 Ti at 2.92 to 3.29 Å and 3 Sb (2 at 2.92 and 1 at 2.99 Å) [distorted cuboctahedron]", "Ti4": "9 Ti at 2.72 to 3.38 Å, 2 Zn at 2.79 Å and 1 Sb at 2.89 Å", "Zn": "12 Ti at 2.79 to 2.93 Å [cuboctahedron]", "Sb": "9 Ti at 2.81 to 2.99 Å"}, "shortest_distances_of_other_pairs_Å": {"Sb–Sb": 3.57, "Zn–Zn": 3.88}, "lowest_mixture_of_other_formulas": [{"formula": "Ti3Sb", "space_group": "Pm-3n", "share_of_atoms": 0.727, "formation_energy_eV_per_atom": -0.444, "structure_is_from": "the Materials Project"}, {"formula": "Ti2Zn", "space_group": "I4/mmm", "share_of_atoms": 0.273, "formation_energy_eV_per_atom": -0.18, "structure_is_from": "the Materials Project"}], "energy_above_that_mixture_meV_per_atom": 85}, "structure": {"cell": {"a": 15.505, "b": 3.881, "c": 6.997, "beta": 110.63}, "sites": [["Ti", "4i", 0.0795, 0, 0.4449], ["Ti", "4i", 0.1738, 0, 0.9223], ["Ti", "4i", 0.3586, 0, 0.7941], ["Ti", "4i", 0.4592, 0, 0.2419], ["Zn", "2a", 0, 0, 0], ["Sb", "4i", 0.2921, 0, 0.337]], "relaxed_in": "r²SCAN", "before_relaxation": {"source": "a calculated one from the Alexandria database", "space_group": "C2/m", "cell": {"a": 14.842, "b": 4.072, "c": 6.946, "beta": 111.6}, "sites": [["Ti", "4i", 0.0823, 0, 0.4401], ["Ti", "4i", 0.1746, 0, 0.9141], ["Ti", "4i", 0.3594, 0, 0.8018], ["Ti", "4i", 0.4592, 0, 0.2363], ["Zn", "2a", 0, 0, 0], ["Sb", "4i", 0.2899, 0, 0.3433]]}}, "notes_on_the_results": {"notes": ["In its magnetic order, a distortion strains the crystal by up to 0.3% and shifts atoms by up to 0.01 Å, which is averaged out in the structure that is given."]}, "run_times": {"relaxation_and_ground_state": ["The learned potential PET-MAD, first guess at the structure, which DFT may not use (11 atoms): 15 s on 4 vCPUs (AMD EPYC).", "r²SCAN single point (11 atoms, 48 k-points, spin-polarised): 88 s on 4 vCPUs (AMD EPYC).", "r²SCAN single point, 2 runs (11 atoms, 240 k-points, spin-polarised, light settings): 56 s to 3.0 min each on 16 vCPUs (AMD EPYC).", "r²SCAN relaxation (11 atoms, 192 k-points, spin-polarised, 11 steps): 4.1 min on 16 vCPUs (AMD EPYC).", "r²SCAN single point (11 atoms, 240 k-points, light settings): 29 s on 4 vCPUs (Intel Xeon).", "r²SCAN single point, 45 runs (spin-polarised): from 9 s (11 atoms, 240 k-points, light settings) to 3.5 min (22 atoms, 144 k-points, light settings) on 16 vCPUs, summing to 27 min.", "r²SCAN relaxation, 2 runs (22 atoms, 120 k-points, spin-polarised, 6 steps): 35 to 81 s each on 16 vCPUs (AMD EPYC).", "r²SCAN single point with band energies (22 atoms, 240 k-points, bands at 322 k-points, spin-polarised): 2.6 min on 16 vCPUs (AMD EPYC).", "r²SCAN single point with density of states (22 atoms, 4×4×4 k-mesh, 8×8×8 k-mesh for the density of states, spin-polarised): 48 s on 16 vCPUs (AMD EPYC).", "r²SCAN+SOC single point with density of states (22 atoms, 4×4×4 k-mesh, 8×8×8 k-mesh for the density of states): 5.3 min on 16 vCPUs (AMD EPYC).", "Together these used 12 vCPU-hours."]}}